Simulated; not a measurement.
{"formula": "TlAgThCl6", "space_group": "P-31c", "property": "Bader charges", "method": {"name": "r²SCAN+rVV10, with Bader's analysis of the density", "program": "our DFT code", "known_error": "In our tests on over 100 crystals, our DFT code's and VASP's mean charges of an element differed by 0.01 e in the median, and by about 0.3 e at most, in perchlorates, where our DFT code's match a calculation with all the electrons."}, "notes": ["A Bader charge is not an oxidation state: in a salt it's usually smaller, and in an alloy it also counts how the atoms share the space.", "Our own script averages the atoms' charges, and gives any maximum of the density on a bond between two like atoms of a non-metal or metalloid to those atoms.", "The values leave out spin–orbit coupling.", "The remaining notes are on the crystal's structure and ground state.", "r²SCAN+rVV10 puts Cu's and Ag's filled d levels too high, so such a compound's gap is typically 1 to 2 eV too narrow, and can close.", "With spin–orbit coupling a gap in r²SCAN+rVV10 is usually too narrow, so it needn't be nearer the real one than the gap without."], "structure": {"cell": {"a": 6.956, "c": 13.675}, "sites": [["Tl", "2b", 0, 0, 0], ["Ag", "2c", "1/3", "2/3", 0.25], ["Th", "2d", "2/3", "1/3", 0.25], ["Cl", "12i", 0.0053, 0.368, 0.6346]], "relaxed_in": "r²SCAN+rVV10", "starting_structure": "a calculated one from the Alexandria database"}, "values": {"mean_charges_e": {"Tl": 0.79, "Ag": 0.63, "Th": 2.63, "Cl": -0.67}, "mean_basin_volumes_Å3": {"Tl": 32.5, "Ag": 19.4, "Th": 20.2, "Cl": 34.2}}, "ground_state": {"method": "r²SCAN+rVV10", "program": "our DFT code", "energy_above_hull_meV_per_atom": 72, "magnetic_order": "none"}, "notes_on_the_results": {"notes": ["The basins leave out 3% of the cell, where the density is under 0.001 electrons per bohr³."]}, "run_times": {"this_property": ["Our DFT code, r²SCAN+rVV10 single point with Bader charges (18 atoms, 75 k-points): 9 s on 16 vCPUs (AMD EPYC)."]}}